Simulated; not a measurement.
{"formula": "Li(N2H4)2(BH4)", "space_group": "Pca2_1", "property": "electric field gradients and quadrupole couplings", "method": {"name": "r²SCAN+rVV10", "program": "dft", "known_error": "In our tests on 74 crystals, 83 quadrupole couplings of various elements lay typically 10% from the measured ones, and within 25% four times in five, though small ones can be far off."}, "notes": ["The gradients are for atoms at rest. Vzz is the tensor's principal value of largest size. A coupling is the size of eQVzz/h, for the isotope's tabulated quadrupole moment Q (Stone, IAEA, INDC(NDS)-0833, 2021). A site's number counts its element's sites in the structure's order.", "Our tests had no ²H, and no ¹⁴N in a molecule. Where water or a CH₃, NH₃ or NH₄ group turns, a measured coupling is an average, and can be far smaller.", "The remaining notes are on the crystal's structure and ground state.", "The gap in r²SCAN+rVV10 is typically 20 to 30% too narrow, by our tests."], "caution": "Some of these results are doubtful; see the notes after them.", "structure": {"cell": {"a": 11.739, "b": 6.373, "c": 7.378}, "sites": [["Li", "4a", 0.2195, 0.0132, -0.0321], ["B", "4a", -0.0037, 0.3158, 0.2806], ["N", "4a", 0.1359, 0.1695, 0.7604], ["N", "4a", 0.1485, 0.8633, 0.3366], ["N", "4a", 0.2109, 0.2483, 0.6208], ["N", "4a", 0.1828, 0.7909, 0.1598], ["H", "4a", -0.0181, 0.785, 0.6426], ["H", "4a", 0.0011, 0.7989, 0.9135], ["H", "4a", 0.0843, 0.0616, 0.7], ["H", "4a", 0.091, 0.9814, 0.3177], ["H", "4a", 0.0994, 0.6073, 0.7687], ["H", "4a", 0.0674, 0.4554, 0.2995], ["H", "4a", 0.0846, 0.2889, 0.8038], ["H", "4a", 0.107, 0.7469, 0.4051], ["H", "4a", 0.168, 0.3559, 0.5443], ["H", "4a", 0.1246, 0.6872, 0.1096], ["H", "4a", 0.2427, 0.7117, 0.6778], ["H", "4a", 0.2233, 0.3227, 0.1836]], "relaxed_in": "r²SCAN+rVV10", "starting_structure": "a measured one from the Crystallography Open Database"}, "values": {"sites": {"Li": {"Vzz_1e21_V_per_m2": -0.13, "asymmetry": 0.89, "isotope": "7Li", "quadrupole_coupling_size_MHz": 0.126, "highest_NQR_line_MHz": 0.071}, "B": {"Vzz_1e21_V_per_m2": -0.12, "asymmetry": 0.37, "Vzz_axis": "at 15° to the line to its nearest atom, an H", "isotope": "11B", "quadrupole_coupling_size_MHz": 0.118, "highest_NQR_line_MHz": 0.06}, "N1": {"Vzz_1e21_V_per_m2": -10.7, "asymmetry": 0.75, "isotope": "14N", "quadrupole_coupling_size_MHz": 5.31, "highest_NQR_line_MHz": 4.98}, "N2": {"Vzz_1e21_V_per_m2": -10.8, "asymmetry": 0.75, "isotope": "14N", "quadrupole_coupling_size_MHz": 5.33, "highest_NQR_line_MHz": 5.0}, "N3": {"Vzz_1e21_V_per_m2": -11.0, "asymmetry": 0.69, "isotope": "14N", "quadrupole_coupling_size_MHz": 5.44, "highest_NQR_line_MHz": 5.02}, "N4": {"Vzz_1e21_V_per_m2": -10.8, "asymmetry": 0.72, "isotope": "14N", "quadrupole_coupling_size_MHz": 5.34, "highest_NQR_line_MHz": 4.97}, "H1": {"Vzz_1e21_V_per_m2": 1.77, "asymmetry": 0.01, "isotope": "2H", "quadrupole_coupling_size_MHz": 0.122, "highest_NQR_line_MHz": 0.092}, "H2": {"Vzz_1e21_V_per_m2": 1.81, "asymmetry": 0.04, "isotope": "2H", "quadrupole_coupling_size_MHz": 0.125, "highest_NQR_line_MHz": 0.095}, "H3": {"Vzz_1e21_V_per_m2": 3.42, "asymmetry": 0.17, "isotope": "2H", "quadrupole_coupling_size_MHz": 0.236, "highest_NQR_line_MHz": 0.187}, "H4": {"Vzz_1e21_V_per_m2": 3.26, "asymmetry": 0.15, "isotope": "2H", "quadrupole_coupling_size_MHz": 0.225, "highest_NQR_line_MHz": 0.178}, "H5": {"Vzz_1e21_V_per_m2": 1.84, "asymmetry": 0.05, "isotope": "2H", "quadrupole_coupling_size_MHz": 0.127, "highest_NQR_line_MHz": 0.097}, "H6": {"Vzz_1e21_V_per_m2": 1.85, "asymmetry": 0.02, "isotope": "2H", "quadrupole_coupling_size_MHz": 0.128, "highest_NQR_line_MHz": 0.097}, "H7": {"Vzz_1e21_V_per_m2": 3.31, "asymmetry": 0.15, "isotope": "2H", "quadrupole_coupling_size_MHz": 0.229, "highest_NQR_line_MHz": 0.18}, "H8": {"Vzz_1e21_V_per_m2": 3.38, "asymmetry": 0.14, "isotope": "2H", "quadrupole_coupling_size_MHz": 0.234, "highest_NQR_line_MHz": 0.183}, "H9": {"Vzz_1e21_V_per_m2": 3.41, "asymmetry": 0.16, "isotope": "2H", "quadrupole_coupling_size_MHz": 0.235, "highest_NQR_line_MHz": 0.186}, "H10": {"Vzz_1e21_V_per_m2": 3.38, "asymmetry": 0.17, "isotope": "2H", "quadrupole_coupling_size_MHz": 0.234, "highest_NQR_line_MHz": 0.185}, "H11": {"Vzz_1e21_V_per_m2": 3.39, "asymmetry": 0.16, "isotope": "2H", "quadrupole_coupling_size_MHz": 0.234, "highest_NQR_line_MHz": 0.185}, "H12": {"Vzz_1e21_V_per_m2": 3.43, "asymmetry": 0.17, "isotope": "2H", "quadrupole_coupling_size_MHz": 0.237, "highest_NQR_line_MHz": 0.188}}}, "ground_state": {"method": "r²SCAN+rVV10", "program": "dft", "energy_above_hull_meV_per_atom": 223, "magnetic_order": "none"}, "notes_on_the_results": {"notes": ["By Löwdin's projections, B's p orbital along the axis of Vzz holds 0.95 electrons, and the two across it 0.94 each on average. These counts move charge from anions to cations, so they compare only between sites with like neighbours, and to about 0.03 electron. In our tests an imbalance of under 0.2 electron followed the gradient poorly.", "Where the asymmetry is near 1, Vzz's sign and axis say little.", "The remaining notes are on the crystal's structure and ground state.", "The crystal's relaxation moved far from the starting structure.", "Its volume ends 8% smaller than in the measured structure from which it began. The calculation leaves out thermal and zero-point expansion."]}, "run_times": {"this_property": ["r²SCAN+rVV10 single point with electric field gradients (72 atoms, 90 k-points): 21 s on 16 vCPUs (AMD EPYC).", "r²SCAN+rVV10 single point (72 atoms, 90 k-points): 29 s on 16 vCPUs (AMD EPYC).", "Together these used 13 vCPU-minutes."]}}